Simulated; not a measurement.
{"formula": "Rh6ZnGa5", "space_group": "Cmmm", "property": "relaxed structure and formation energy", "method": {"name": "r²SCAN", "program": "dft", "known_error": "On alloys and other crystals with few anions or none in our tests, it missed measured formation enthalpies by 0.05 eV per atom and volumes by 1.5% on average. Its competing phases and elements may have used any of our builds. Put on one zero, their energies agreed within 0.13 meV per atom in nine of ten, but about one magnetic run in fifty ended in another state."}, "notes": ["A learned potential took the relaxation's first steps, and DFT finished it. No distortion of lower symmetry was looked for, except any that an order of spins or orbitals brings, so the crystal may be unstable against one.", "The hull is built from a list of measured and predicted phases of these elements, in the same method. Most of those were relaxed by a learned potential and then loosely by DFT, which in a few left the potential's cell as it was.", "In our tests the cohesive energies of 22 transition metals missed by 0.4 eV per atom on average, and a compound carries its elements' errors in proportion.", "The states at the Fermi level are averaged over about 0.1 eV.", "A label such as Rh1 counts that element's sites, in the structure's order.", "The formation energy is relative to fcc Rh, hcp Zn and α-Ga.", "Our list of phases has no other structure of this formula, so none was compared."], "values": {"formation_energy_eV_per_atom": -0.733, "energy_above_hull_meV_per_atom": 0, "cohesive_energy_eV_per_atom": 4.76, "band_gap_eV": 0.0, "states_at_fermi_level_per_eV_per_atom": 0.16, "unenhanced_sommerfeld_coefficient_mJ_per_K2_per_mol_of_atoms": 0.37, "density_g_per_cm3": 10.62, "volume_Å3_per_atom": 13.44, "magnetic_order": "none", "dimensions_of_bonding": 3, "is_polar": false, "nearest_neighbours_Å": {"Rh–Ga": 2.57, "Rh–Zn": 2.61}, "neighbours": {"Rh1": "6 Ga at 2.58 Å, 2 Zn at 2.61 Å and 6 Rh (1 at 2.94, 4 at 3.01 and 1 at 3.05 Å)", "Rh2": "7 Ga at 2.57 to 2.61 Å, 1 Zn at 2.62 Å and 6 Rh (2 at 2.96, 1 at 2.99 and 3 at 3.01 Å)", "Zn": "8 Rh (4 at 2.61 and 4 at 2.62 Å) and 6 Ga (4 at 2.97 and 2 at 3.00 Å)", "Ga1": "8 Rh (4 at 2.58 and 4 at 2.61 Å), 4 Ga at 3.00 Å and 2 Zn at 3.00 Å", "Ga2": "8 Rh (2 at 2.58, 4 at 2.60 and 2 at 2.61 Å), 2 Zn at 2.97 Å and 4 Ga (2 at 3.00 and 2 at 3.05 Å)", "Ga3": "8 Rh (2 at 2.57, 2 at 2.58 and 4 at 2.59 Å) and 6 Ga (2 at 2.99 and 4 at 3.00 Å)"}, "lowest_mixture_of_other_formulas": [{"formula": "Rh4ZnGa3", "space_group": "R-3m", "share_of_atoms": 0.667, "formation_energy_eV_per_atom": -0.732, "structure_is_by_analogy": true}, {"formula": "RhGa", "space_group": "Pm-3m", "share_of_atoms": 0.333, "formation_energy_eV_per_atom": -0.727, "structure_is_from": "the Materials Project"}], "energy_above_that_mixture_meV_per_atom": -3}, "structure": {"cell": {"a": 4.234, "b": 12.709, "c": 5.996}, "sites": [["Rh", "4k", 0, 0, 0.2547], ["Rh", "8n", 0, 0.3315, 0.2506], ["Zn", "2b", 0.5, 0, 0], ["Ga", "2c", 0.5, 0, 0.5], ["Ga", "4i", 0, 0.1634, 0], ["Ga", "4j", 0, 0.1668, 0.5]], "relaxed_in": "r²SCAN", "before_relaxation": {"source": "a calculated one from the Alexandria database", "space_group": "Cmmm", "cell": {"a": 4.286, "b": 12.848, "c": 6.06}, "sites": [["Rh", "4k", 0, 0, 0.255], ["Rh", "8n", 0, 0.3314, 0.2507], ["Zn", "2b", 0.5, 0, 0], ["Ga", "2c", 0.5, 0, 0.5], ["Ga", "4i", 0, 0.1633, 0], ["Ga", "4j", 0, 0.1668, 0.5]]}}, "notes_on_the_results": {"notes": ["The relaxed crystal is itself among the listed phases, one from Alexandria.", "No lower state came from starting with parallel spins."]}, "run_times": {"relaxation_and_ground_state": ["The learned potential PET-MAD, first guess at the structure, which DFT may not use (12 atoms): 23 s on 4 vCPUs (Intel Xeon).", "r²SCAN single point, 5 runs (12 atoms): from 10 s (192 k-points, light settings) to 21 s (192 k-points, spin-polarised, light settings) on 4 vCPUs (AMD EPYC), summing to 82 s.", "r²SCAN relaxation, 2 runs (12 atoms, 4 steps): 9 s (216 k-points) and 13 s (540 k-points) on 16 vCPUs (AMD EPYC).", "r²SCAN single point with band energies (12 atoms, 270 k-points, bands at 244 k-points): 15 s on 16 vCPUs (AMD EPYC).", "Together these used 17 vCPU-minutes."]}}